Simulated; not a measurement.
{"formula": "CaAl2O4", "space_group": "P2_1", "property": "Bader charges", "method": {"name": "r²SCAN, with Bader's analysis of the density", "program": "our DFT code", "known_error": "In our tests on over 100 crystals, our DFT code's and VASP's mean charges of an element differed by 0.01 e in the median, and by about 0.3 e at most, in perchlorates, where our DFT code's match a calculation with all the electrons."}, "notes": ["A Bader charge is not an oxidation state: in a salt it's usually smaller, and in an alloy it also counts how the atoms share the space.", "Our own script averages the atoms' charges, and gives any maximum of the density on a bond between two like atoms of a non-metal or metalloid to those atoms.", "The remaining notes are on the crystal's structure and ground state.", "The gap in r²SCAN is typically 20 to 30% too narrow, by our tests."], "caution": "The crystal's structure or ground state is in some doubt; see the notes after the results.", "structure": {"cell": {"a": 5.072, "b": 8.63, "c": 8.19, "beta": 94.89}, "sites": [["Ca", "2a", 0.2027, 0, 0.0306], ["Ca", "2a", 0.2625, 0.0062, 0.4693], ["Al", "2a", 0.1997, 0.6792, 0.3208], ["Al", "2a", 0.2105, 0.683, 0.7125], ["Al", "2a", 0.2857, 0.343, 0.8149], ["Al", "2a", 0.2817, 0.3528, 0.2034], ["O", "2a", 0.0591, 0.8145, 0.8369], ["O", "2a", 0.08, 0.4966, 0.7399], ["O", "2a", 0.0911, 0.1743, 0.8142], ["O", "2a", 0.0943, 0.7347, 0.5117], ["O", "2a", 0.3624, 0.5008, 0.3451], ["O", "2a", 0.3806, 0.4105, 0.0135], ["O", "2a", 0.4155, 0.8289, 0.2747], ["O", "2a", 0.4406, 0.1765, 0.2632]], "relaxed_in": "r²SCAN", "starting_structure": "a guess, made by putting other elements into another crystal's structure, and relaxing or resizing it with learned potentials"}, "values": {"mean_charges_e": {"Ca": 1.64, "Al": 2.56, "O": -1.69}, "mean_basin_volumes_Å3": {"Ca": 12.7, "Al": 3.5, "O": 17.4}}, "ground_state": {"method": "r²SCAN", "program": "our DFT code", "energy_above_hull_meV_per_atom": 15, "magnetic_order": "none"}, "notes_on_the_results": {"notes": ["The remaining notes are on the crystal's structure and ground state.", "The crystal lies 15 meV per atom above another structure of this formula, one from the Materials Project in space group P2_1/m."]}, "run_times": {"this_property": ["Our DFT code, r²SCAN single point with Bader charges (28 atoms, 120 k-points): 17 s on 16 vCPUs (AMD EPYC)."]}}